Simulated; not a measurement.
{"formula": "Cu12Ga3Ge", "space_group": "P4/mmm", "property": "electric field gradients and quadrupole couplings", "method": {"name": "r²SCAN", "program": "dft", "known_error": "In our tests on 74 crystals, 83 quadrupole couplings of various elements lay typically 10% from the measured ones, and within 25% four times in five, though small ones can be far off."}, "notes": ["The gradients are for atoms at rest. Vzz is the tensor's principal value of largest size. A coupling is the size of eQVzz/h, for the isotope's tabulated quadrupole moment Q (Stone, IAEA, INDC(NDS)-0833, 2021). A site's number counts its element's sites in the structure's order."], "caution": "Some of these results are doubtful; see the notes after them.", "values": {"sites": {"Cu1": {"Vzz_1e21_V_per_m2": -2.96, "asymmetry": 0.0, "Vzz_axis": "along c", "isotope": "63Cu", "quadrupole_coupling_size_MHz": 15.7, "highest_NQR_line_MHz": 7.87}, "Cu2": {"Vzz_1e21_V_per_m2": -2.89, "asymmetry": 0.0, "Vzz_axis": "along c", "isotope": "63Cu", "quadrupole_coupling_size_MHz": 15.4, "highest_NQR_line_MHz": 7.69}, "Cu3": {"Vzz_1e21_V_per_m2": -3.09, "asymmetry": 0.0, "Vzz_axis": "along c", "isotope": "63Cu", "quadrupole_coupling_size_MHz": 16.4, "highest_NQR_line_MHz": 8.22}, "Cu4": {"Vzz_1e21_V_per_m2": -2.85, "asymmetry": 0.02, "Vzz_axis": "at right angles to c", "isotope": "63Cu", "quadrupole_coupling_size_MHz": 15.2, "highest_NQR_line_MHz": 7.58}, "Cu5": {"Vzz_1e21_V_per_m2": -3.13, "asymmetry": 0.02, "Vzz_axis": "at right angles to c", "isotope": "63Cu", "quadrupole_coupling_size_MHz": 16.7, "highest_NQR_line_MHz": 8.33}, "Ga1": {"Vzz_1e21_V_per_m2": null}, "Ga2": {"Vzz_1e21_V_per_m2": null}, "Ge": {"Vzz_1e21_V_per_m2": null}}}, "structure": {"cell": {"a": 3.655, "c": 14.604}, "sites": [["Cu", "1a", 0, 0, 0], ["Cu", "1b", 0, 0, 0.5], ["Cu", "2g", 0, 0, 0.2501], ["Cu", "4i", 0, 0.5, 0.1248], ["Cu", "4i", 0, 0.5, 0.3746], ["Ga", "1c", 0.5, 0.5, 0], ["Ga", "2h", 0.5, 0.5, 0.2493], ["Ge", "1d", 0.5, 0.5, 0.5]], "relaxed_in": "r²SCAN", "starting_structure": "a calculated one from the Alexandria database"}, "ground_state": {"method": "r²SCAN", "program": "dft", "energy_above_hull_meV_per_atom": 20, "magnetic_order": "none"}, "notes_on_the_results": {"notes": ["In 10²¹ V/m², Vzz comes out as −0.14 (asymmetry 0.00) at Ga1, −0.03 (asymmetry 0.00) at Ga2 and +0.43 (asymmetry 0.00) at Ge. That isn't given as a value, since it changes much with the k-points.", "At Cu4, a coarser mesh of k-points changes the gradient by 8%.", "At Cu5, a coarser mesh of k-points changes the gradient by 9%.", "By Löwdin's projections, Cu1's d orbitals hold 9.75 electrons, and dxy + dx²−y² − (dxz + dyz)/2 − dz² is −0.04, with z along the axis of Vzz; Cu3's d orbitals hold 9.75 electrons, and dxy + dx²−y² − (dxz + dyz)/2 − dz² is −0.04, with z along the axis of Vzz; Cu5's d orbitals hold 9.75 electrons, and dxy + dx²−y² − (dxz + dyz)/2 − dz² is −0.05, with z along the axis of Vzz. These counts move charge from anions to cations, so they compare only between sites with like neighbours, and to about 0.03 electron. A positive imbalance makes Vzz more positive, but uneven p orbitals, which aren't counted, often outweigh it."]}, "run_times": {"this_property": ["r²SCAN single point with electric field gradients (16 atoms, 972 k-points): 21 s on 16 vCPUs (Intel Xeon).", "r²SCAN single point with electric field gradients (16 atoms, 484 k-points): 78 s on 4 vCPUs (Intel Xeon).", "r²SCAN single point (16 atoms, 1,176 k-points): 72 s on 16 vCPUs (Intel Xeon).", "Together these used 30 vCPU-minutes."]}}